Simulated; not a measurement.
{"formula": "GdMg2Cu9", "space_group": "P6_3/mmc", "property": "relaxed structure and formation energy", "method": {"name": "r²SCAN", "program": "dft", "known_error": "On alloys and other crystals with few anions or none in our tests, it missed measured formation enthalpies by 0.05 eV per atom and volumes by 1.5% on average. Its competing phases and elements may have used any of our builds. Put on one zero, their energies agreed within 0.13 meV per atom in nine of ten, but about one magnetic run in fifty ended in another state."}, "notes": ["A learned potential took the relaxation's first steps, and DFT finished it. No distortion of lower symmetry was looked for, except any that an order of spins or orbitals brings, so the crystal may be unstable against one.", "The hull is built from a list of measured and predicted phases of these elements, in the same method. Most of those were relaxed by a learned potential and then loosely by DFT, which in a few left the potential's cell as it was.", "In our tests the cohesive energies of 22 transition metals missed by 0.4 eV per atom on average, and a compound carries its elements' errors in proportion.", "The states at the Fermi level are averaged over about 0.1 eV.", "A label such as Cu1 counts that element's sites, in the structure's order.", "The formation energy is relative to ferromagnetic hcp Gd, hcp Mg and fcc Cu.", "Our list of phases has no other structure of this formula, so none was compared.", "r²SCAN can choose the wrong magnetic order in a metal."], "caution": "Some of these results are doubtful; see the notes after them.", "values": {"formation_energy_eV_per_atom": -0.159, "energy_above_hull_meV_per_atom": 0, "cohesive_energy_eV_per_atom": 3.7, "band_gap_eV": 0.0, "states_at_fermi_level_per_eV_per_atom": 0.4, "unenhanced_sommerfeld_coefficient_mJ_per_K2_per_mol_of_atoms": 0.94, "density_g_per_cm3": 7.52, "volume_Å3_per_atom": 14.32, "magnetic_order": "antiferromagnetic", "kind_of_order_is_decided_in_this_method": false, "net_moment_μB_per_formula_unit": 0.0, "dimensions_of_bonding": 3, "is_polar": false, "nearest_neighbours_Å": {"Cu–Cu": 2.45, "Gd–Cu": 2.87, "Mg–Cu": 2.87}, "neighbours": {"Gd": "18 Cu (6 at 2.87 and 12 at 3.21 Å) and 2 Mg at 3.49 Å", "Mg": "12 Cu (3 at 2.87, 6 at 2.89 and 3 at 2.92 Å), 3 Mg at 3.05 Å and 1 Gd at 3.49 Å", "Cu1": "6 Cu at 2.45 Å and 6 Mg at 2.92 Å [icosahedron]", "Cu2": "9 Cu (6 at 2.49 and 3 at 2.87 Å) and 3 Gd at 2.87 Å", "Cu3": "9 Cu (6 at 2.48 and 3 at 2.87 Å) and 3 Gd at 2.87 Å", "Cu4": "7 Cu at 2.45 to 2.51 Å, 3 Mg (1 at 2.87 and 2 at 2.89 Å) and 2 Gd at 3.21 Å [icosahedron]"}, "lowest_mixture_of_other_formulas": [{"formula": "GdCu5", "space_group": "P6/mmm", "share_of_atoms": 0.5, "formation_energy_eV_per_atom": -0.167, "structure_is_from": "the Materials Project"}, {"formula": "MgCu2", "space_group": "Fd-3m", "share_of_atoms": 0.5, "formation_energy_eV_per_atom": -0.126, "structure_is_from": "the Materials Project"}], "energy_above_that_mixture_meV_per_atom": -12}, "measured": ["Measured: saturation moment per atom 0.5833 μB (single crystal, in a saturating field, magnetisation isotherm)."], "structure": {"cell": {"a": 4.976, "c": 16.021}, "sites": [["Gd", "2c", "1/3", "2/3", 0.25], ["Mg", "4f", "1/3", "2/3", 0.0319], ["Cu", "2a", 0, 0, 0], ["Cu", "2b", 0, 0, 0.25], ["Cu", "2d", "1/3", "2/3", 0.75], ["Cu", "12k", 0.1678, 0.3356, 0.6232]], "relaxed_in": "r²SCAN", "before_relaxation": {"source": "a calculated one from the Open Quantum Materials Database", "space_group": "P6_3/mmc", "cell": {"a": 5.001, "c": 16.128}, "sites": [["Gd", "2c", "1/3", "2/3", 0.25], ["Mg", "4f", "1/3", "2/3", 0.0322], ["Cu", "2a", 0, 0, 0], ["Cu", "2b", 0, 0, 0.25], ["Cu", "2d", "1/3", "2/3", 0.75], ["Cu", "12k", 0.168, 0.336, 0.6229]]}}, "notes_on_the_results": {"notes": ["The relaxed crystal is itself among the listed phases, one built by analogy with a form of TbMg₂Cu₉.", "The magnetic order is undecided, since the lowest states are too close to rank with confidence."]}, "run_times": {"relaxation_and_ground_state": ["The learned potential PET-OMat, first guess at the structure, which DFT may not use (24 atoms): 10 s on 4 vCPUs (Intel Xeon).", "r²SCAN single point (24 atoms, 50 k-points, spin-polarised): 64 s on 4 vCPUs (Intel Xeon).", "r²SCAN single point, 10 runs (spin-polarised): from 16 s (24 atoms, 192 k-points, light settings) to 2.8 min (48 atoms, 200 k-points) on 16 vCPUs, summing to 11 min.", "r²SCAN relaxation, 4 runs (spin-polarised, 4 steps): from 28 s (24 atoms, 192 k-points) to 3.5 min (48 atoms, 200 k-points) on 16 vCPUs (AMD EPYC), summing to 6.9 min.", "r²SCAN single point with band energies (48 atoms, 200 k-points, bands at 136 k-points, spin-polarised): 5.0 min on 16 vCPUs (AMD EPYC).", "Together these used 6.3 vCPU-hours."]}}